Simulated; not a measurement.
{"formula": "CoSn8", "space_group": "P-62m", "property": "Mössbauer parameters", "of": {"nucleus": "119Sn"}, "method": {"name": "r²SCAN", "program": "dft", "known_error": "In our tests its isomer shifts missed 27 measured ones by 0.12 mm/s on average, and its splittings were typically a quarter off, and too large for tin(II)."}, "notes": ["The parameters are for atoms at rest. Velocities are for the γ ray of 23.87 keV. The splitting has the sign of eQVzz, for the excited level's tabulated quadrupole moment Q of −132 mb (Stone, IAEA, INDC(NDS)-0833, 2021). A site's number counts its element's sites in the structure's order.", "The isomer shift is against CaSnO₃ or SnO₂, from the density at the nucleus by a straight line that is fitted to the measured shifts of 27 sites. How well it ranks similar crystals hasn't been tested.", "Spin–orbit coupling is left out, which can move the gradients at and beside Sn. In our tests it moved some heavy elements' by next to nothing, and Bi's in Bi₂Se₃ by over half.", "The remaining notes are on the crystal's structure and ground state.", "r²SCAN puts the magnetic metals Cr, Fe and Co too low in energy beside many of their compounds, so one that has been made can seem unstable, most of all where that element is among its competing phases. r²SCAN puts grey tin, the reference for Sn, about 0.1 eV per atom too far below white tin, the metal (against the real difference in Mehl et al., arXiv:2010.07168). So a metal's formation energy can be about 0.1 eV too high for each Sn atom, as our fit to measured intermetallics also finds, with a wide scatter. That changes its energy above the hull only where elemental Sn is a competing phase."], "structure": {"cell": {"a": 8.065, "c": 4.028}, "sites": [["Co", "1a", 0, 0, 0], ["Sn", "2d", "1/3", "2/3", 0.5], ["Sn", "3f", 0.3458, 0, 0], ["Sn", "3g", 0.7719, 0, 0.5]], "relaxed_in": "r²SCAN", "starting_structure": "a calculated one from the Alexandria database"}, "values": {"sites": {"Sn1": {"isomer_shift_mm_per_s": 2.86, "quadrupole_splitting_mm_per_s": -0.07, "Vzz_1e21_V_per_m2": 0.85, "asymmetry": 0, "Vzz_axis": "along c"}, "Sn2": {"isomer_shift_mm_per_s": 2.75, "quadrupole_splitting_mm_per_s": 0.87, "Vzz_1e21_V_per_m2": -10.5, "asymmetry": 0.13, "Vzz_axis": "at right angles to c (towards a neighbouring Co)"}, "Sn3": {"isomer_shift_mm_per_s": 2.48, "quadrupole_splitting_mm_per_s": -0.97, "Vzz_1e21_V_per_m2": 11.6, "asymmetry": 0.28, "Vzz_axis": "at right angles to c"}}, "mean_isomer_shift_mm_per_s": 2.68}, "ground_state": {"method": "r²SCAN", "program": "dft", "energy_above_hull_meV_per_atom": 177, "magnetic_order": "none"}, "notes_on_the_results": {"notes": ["At Sn1, a coarser mesh of k-points changes the quadrupole splitting by 0.01 mm/s.", "By Löwdin's projections, Sn1's valence shell holds 1.65 s and 2.31 p electrons, of which the p orbital along the axis of Vzz holds 0.77 electrons, and the two across it 0.77 each on average; Sn2's valence shell holds 1.65 s and 2.35 p electrons, of which the p orbital along the axis of Vzz holds 0.87 electrons, and the two across it 0.74 each on average; Sn3's valence shell holds 1.57 s and 2.46 p electrons, of which the p orbital along the axis of Vzz holds 0.74 electrons, and the two across it 0.86 each on average. These counts move charge from anions to cations, so they compare only between sites with like neighbours, and to about 0.03 electron. In our tests an imbalance of under 0.2 electron followed the gradient poorly. In a few test crystals an s electron was worth about +3.6 mm/s of shift, and a p electron −0.4."]}, "run_times": {"this_property": ["r²SCAN single point with electric field gradients (9 atoms, 2,000 k-points): 20 s on 16 vCPUs (AMD EPYC).", "r²SCAN single point with electric field gradients (9 atoms, 1,024 k-points): 49 s on 4 vCPUs (AMD EPYC).", "r²SCAN single point (9 atoms, 432 k-points): 39 s on 4 vCPUs (AMD EPYC).", "Together these used 11 vCPU-minutes."]}}